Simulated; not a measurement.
{"formula": "Zr2MnIr", "space_group": "P4/mmm", "property": "optical response and colour of a metal", "method": {"name": "r²SCAN", "program": "dft", "known_error": "In our tests on 21 metals, its reflectance near 633 nm missed the measured one by 4 percentage points in the median, but by 19 to 28 in copper, TiN and AuAl₂, and in an earlier test by 38 in VN."}, "notes": ["The spectrum is that of independent particles, without local fields or spin–orbit coupling. The free electrons' damping isn't calculated, but taken as 0.1 eV. The transitions between bands are smeared by 0.1 eV, and their lifetimes, which would smooth peaks and dips, are left out.", "A reflectance is a flat surface's at normal incidence, and the colour is that of its mirror reflection in daylight. They and ε are means over polarisations. The film is free-standing and has that mean ε, and the sunlight is AM1.5G. The sphere is far smaller than the wavelength, and a value for a range is a mean over photon energy.", "These are the figures of the magnetic order that is given, and can change much with that order. The plasma energy and colour can be far off if the moments are false.", "The lowest plasmon is taken as the first energy at which ε₁ rises through zero with an ε₂ under 2, or under 5 if that zero is sharp. The strongest peak of energy loss can lie far higher. Over 8 eV ε₁ often grazes zero, so the plasmon can be many eV wide, and another zero could have counted. Its energy hasn't been tested against measurement.", "The remaining notes are on the crystal's structure and ground state.", "r²SCAN can give a metal moments that are too large, or that the real one lacks, and can choose the wrong order."], "values": {"unscreened_plasma_energy_of_free_electrons_eV": 5.32, "least_unscreened_plasma_energy_over_polarisations_eV": 5.2, "polarisation_of_plasmon_and_onset": "none, as they are those of the mean ε", "lowest_plasmon_eV": 14.15, "interband_onset_eV": null, "reflectance_percent": {"450 nm": 46, "550 nm": 53, "633 nm": 58, "650 nm": 58}, "permittivity_at_633_nm": {"ε1": -3.8, "ε2": 20}, "interband_ε2": {"0.5 eV": 38, "0.75 eV": 38, "1 eV": 36, "1.25 eV": 28, "1.5 eV": 24, "2 eV": 19, "3 eV": 13, "5 eV": 12}, "plasmonic_quality_−ε1/ε2_at_633_nm": 0.19, "colour_CIELAB": {"L*": 78, "a*": 2, "b*": 8, "C*": 8}, "sunlight_absorbed_by_an_opaque_piece_percent": 41, "daylight_through_a_10_nm_film_percent": 27, "width_of_hyperbolic_range_eV": 0.0, "absorption_of_a_small_sphere_in_water_um2_per_um3": {"400 to 700 nm": 16, "700 to 1350 nm": 5.2}, "mean_interband_ε2_from_800_to_2500_nm": 32}, "structure": {"cell": {"a": 4.706, "c": 3.227}, "sites": [["Zr", "2e", 0, 0.5, 0.5], ["Mn", "1a", 0, 0, 0], ["Ir", "1c", 0.5, 0.5, 0]], "relaxed_in": "r²SCAN", "starting_structure": "a calculated one from the Alexandria database"}, "ground_state": {"method": "r²SCAN", "program": "dft", "energy_above_hull_meV_per_atom": 134, "magnetic_order": "ferromagnetic"}, "notes_on_the_results": {"notes": ["The free electrons' plasma energy is 5.32 eV (5.2 across c and 5.6 along c). The mean ε₁ first rises through zero at 2.45 eV, but with an ε₂ of 14 that is too damped to count as a plasmon. The lowest zero that is sharp, or has little loss, is the plasmon at 14.15 eV.", "The mean ε₂ of the transitions between bands is already over 1 at 0.3 eV, the lowest energy that is looked at, so no onset is given. A clear window, in which it stays under 1 just above the plasmon, is looked for only where the plasmon lies under 5 eV.", "At 633 nm, depending on the polarisation, it reflects 56% across c and 61% along c, a contrast of 4 points by the unrounded values.", "The absorption of a small sphere of it in water has no strong, clear peak between 0.5 and 5 eV, but rises to 45 μm² per μm³ by 5 eV. The sphere's plasmon needs ε₁ near −3.5 and a small ε₂.", "From 4.40 eV to 4.58 eV, ε₁ is negative for one polarisation and positive for another, and that is the widest of several such stretches. But to count as hyperbolic it has to be larger in size than ε₂ in both, and no such range is 0.05 eV wide. Within that stretch it comes nearest at 4.49 eV, where ε is 0.52 + 14i across c and −0.49 + 14i along c."]}, "run_times": {"this_property": ["r²SCAN single point with independent-particle optics (4 atoms, 2,744 k-points, 74 bands, k·p interpolation between the k-points, spin-polarised): 5.6 min on 4 vCPUs (Intel Xeon)."]}}